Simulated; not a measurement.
{"molecule": "SnH2Et", "what": "The cross section and rate for the ionisation of ethyldihydridotin by electrons, with its polarisability, in the gas", "formula": "C2H7Sn", "ligands": {"Et": "ethyl"}, "about": "Each species is calculated as one molecule in vacuum, in its lowest form found. Molecules are chosen to fill series, and some have never been made.", "series": ["The ions of MH2Et, in the gas", "The ions of SnEtX2, in the gas", "The ions of SnH2X, in the gas", "The ions of SnHₙEt, in the gas", "The ions of SnH₃₋ₙEtₙ, in the gas", "The ions of SnH2Etₙ, in the gas"], "method": {"structure": "The lowest form found of the neutral, a doublet, from starts that the learned potential OrbMol-v2 proposed. It was relaxed in ωB97X-D3(BJ), in PySCF.", "cross_section": "The binary-encounter-Bethe (BEB) model of Kim and Rudd (Phys. Rev. A 50, 3954), a formula with no fitted constant, on the binding and kinetic energies of Hartree–Fock orbitals from PySCF 2.15.1. Those are in def2-TZVP. The level with the largest share (94%) of the orbital that ωB97X-D3(BJ)'s ion lacks is moved to ωB97M-V's vertical ionisation energy, as is any that lies above that, and the others keep Hartree–Fock's energies, which are often too deep. The rates depend strongly on those levels, so they're rougher than the peak. It's the total over all the ions that a collision gives, but leaves out excitation followed by autoionisation. Orbitals of like energies are listed together. Atoms beyond Ne have that basis uncontracted, and SBKJC core potentials, after Huo and Kim (Chem. Phys. Lett. 319, 576). Ionisation from those cores is left out.", "on_G₀W₀'s_levels": "The same sum, on ωB97X-D3(BJ)'s orbitals in that basis, with their binding energies from PySCF's G₀W₀ (density-fitted, by analytic continuation), and with no level moved. Each estimates a band of the photoelectron spectrum, without spin–orbit coupling, though beyond about 20 eV a real band often breaks up into satellites. Levels that DFT puts deeper than 40 eV only keep DFT's energies, and are marked so. A level's make-up is Löwdin's, in the free atoms' orbitals. Each spin has levels of its own, which only roughly stand for the ion's multiplets.", "dipole_and_polarisability": "ωB97M-V without its VV10 term, in PySCF, with all electrons in x2c-TZVPPall and diffuse functions. The polarisability is the electronic part alone, from the dipole in small static fields."}, "checks_against_measurements": ["On 13 measured peak cross sections of main-group molecules (etchants, CO2 and halides of Si, Ga, Ge and Sn), BEB on Hartree–Fock's levels is off by a mean of 1.54 Å² (20.6%), and it misses the limits that were set beforehand (20% in values, 50% in their differences, and 85% of those with the right sign). Its mean signed error is -9.8%, and its largest is 3.71 Å². Its differences between related molecules are 38% off, and 10 of the 11 that are clearly not zero have the right sign. On those 13, BEB on G₀W₀'s levels is off by 22.7%, and misses the limits too. On 7 more (alcohols, oxides of nitrogen and C2H2), which are too few to judge, the two are off by 12.5% and 20.6%, or 16.1% and 19.5% with a rough value for SiMe4.", "The rates, and the cross sections away from the peak, aren't checked.", "On 240 measured photoelectron bands up to 20 eV, of 50 small closed-shell molecules with no metal (matched in order), G₀W₀ is off by a mean of 0.24 eV (1.6%) and at most 1.0 eV, which passes the limit of 3% that was set beforehand. On 58 measured first bands of closed shells, many with heavy atoms, G₀W₀ is off by a mean of 0.15 eV (1.3%) and at most 0.5 eV, which passes the limit of 3% that was set beforehand. Radicals' aren't checked.", "On 16 measured polarisabilities (of hydrides, halides, three metallocenes and OsO4), ωB97M-V is off by a mean of 0.31 Å³ (3.6%), which passes the limit of 6% that was set beforehand, as do its trends. It had no case like this one, so this counts as unchecked."], "vertical_ionisation_energy_eV": {"ωB97M-V": 7.74, "PBE0-D3(BJ)": 7.74, "r²SCAN-D4": 7.8, "B2GP-PLYP-D3(BJ)": 7.72, "CCSD(T)": 7.76}, "Hartree–Fock_orbitals_[binding_eV,kinetic_eV,electrons]": [[8.3, 13.1, 1, "moved to the ionisation energy"], [10.4, 22.4, 1], [10.9, 21.8, 1], [11.6, 12.7, 1], [11.9, 12.9, 1], [13.6, 27.6, 2], [14.1, 31.3, 2], [15.1, 22.2, 1], [15.4, 23.9, 1], [16.6, 23.9, 2], [16.9, 13.8, 1], [17.8, 11.7, 1], [22.8, 32.6, 2], [27.7, 34.0, 2], [305.4, 435.9, 4]], "BEB_cross_section_Å²": {"8 eV": 0.0496, "10 eV": 0.45, "12 eV": 1.02, "15 eV": 2.36, "20 eV": 4.92, "30 eV": 8.26, "50 eV": 10.5, "70 eV": 10.6, "100 eV": 9.98, "200 eV": 7.5, "500 eV": 4.22, "1000 eV": 2.52}, "its_peak": {"eV": 62, "Å²": 10.7}, "BEB_rate_coefficient_for_Maxwellian_electrons_m³_per_s": {"kT = 2 eV": {"value": 5.9e-16, "with_the_methods'_highest_and_lowest_ionisation_energies": [5.8e-16, 6e-16]}, "kT = 3 eV": {"value": 3.6e-15, "with_the_methods'_highest_and_lowest_ionisation_energies": [3.5e-15, 3.6e-15]}, "kT = 5 eV": {"value": 1.9e-14, "with_the_methods'_highest_and_lowest_ionisation_energies": [1.9e-14, 1.9e-14]}, "kT = 10 eV": {"value": 8.6e-14, "with_the_methods'_highest_and_lowest_ionisation_energies": [8.6e-14, 8.7e-14]}}, "on_G₀W₀'s_levels": {"G₀W₀_levels_[binding_eV,kinetic_eV,electrons,make-up]": [[8.0, 13.6, 1, "69% Sn 5p"], [10.1, 23.0, 1, "49% C 2p, 25% H 1s"], [10.5, 22.6, 1, "46% C 2p, 28% H 1s"], [11.2, 13.2, 1, "64% H 1s, 33% Sn 5p"], [11.5, 13.6, 1, "64% H 1s, 31% Sn 5p"], [12.9, 27.9, 2, "51% C 2p, 46% H 1s"], [13.2, 31.7, 2, "74% C 2p, 21% H 1s"], [14.4, 24.4, 2, "54% C 2p, 34% H 1s"], [15.5, 24.2, 2, "64% C 2p, 31% H 1s"], [15.9, 12.6, 1, "38% Sn 5s, 31% H 1s"], [16.4, 11.9, 1, "45% Sn 5s, 30% H 1s"], [20.4, 33.2, 2, "38% C 2s, 36% H 1s"], [24.2, 34.7, 2, "60% C 2s, 29% H 1s"], [279.5, 435.5, 4, "99% C 1s", "DFT's"]], "BEB_cross_section_Å²": {"8 eV": 0.00295, "10 eV": 0.369, "12 eV": 1.05, "15 eV": 2.6, "20 eV": 5.46, "30 eV": 9.09, "50 eV": 11.4, "70 eV": 11.5, "100 eV": 10.7, "200 eV": 8.02, "500 eV": 4.49, "1000 eV": 2.67}, "its_peak": {"eV": 61, "Å²": 11.6}, "BEB_rate_coefficient_for_Maxwellian_electrons_m³_per_s": {"kT = 2 eV": 5.8e-16, "kT = 3 eV": 3.8e-15, "kT = 5 eV": 2.1e-14, "kT = 10 eV": 9.5e-14}, "agreement": "Its first level, at 7.98 eV, is 3% above ωB97M-V's vertical ionisation energy without its spin–orbit shift. Its peak is 8% above that on Hartree–Fock's levels, and its rate at kT = 3 eV is 4% above theirs."}, "in_ωB97M-V": {"dipole_moment_D": 1.02, "mean_polarisability_Å³": 10.8}, "atoms_in_ωB97X-D3(BJ)_Å": "Sn 0.000 0.000 0.000; H 0.573 1.527 0.548; H 0.435 -0.148 -1.658; C 2.520 -1.438 0.936; C 1.003 -1.548 1.113; H 2.809 -1.538 -0.114; H 2.894 -0.473 1.290; H 3.042 -2.220 1.498; H 0.634 -2.514 0.762; H 0.719 -1.451 2.162", "run_times": ["ωB97X-D3(BJ) relaxations of a neutral species, with its vibrations, and its single points in four functionals and with spin–orbit coupling, and its ions at that structure, its Hartree–Fock orbitals and its dipole in small fields, in PySCF (10 atoms): 1,044 s on 4 vCPUs (Intel Xeon).", "ωB97X-D3(BJ) single points of a neutral and its cation, with the neutral's Hartree–Fock orbitals and G0W0 levels, in PySCF (10 atoms): 55 s on 4 vCPUs (Intel Xeon)."]}